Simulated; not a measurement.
{"formula": "Ba2TiSi2O8", "space_group": "P4bm", "property": "point defect", "of": {"defect": "Si on Ti's site"}, "method": {"name": "DD-RSH-CAM supercell at one k-point, with the atoms held where r²SCAN left them after a search in PBEsol, and corrected for its size", "program": "VASP 6.6.1, with our DFT code for the band gap and the permittivities, and pydefect 0.10.1 for the correction"}, "notes": ["Charges from +2 to −2 were calculated, in a supercell of 52 atoms whose images lie 10.0 Å apart. There, at one mean-value k-point, away from Γ, VASP relaxed 17 defect structures with PBEsol, and then, with r²SCAN, the best at each charge that the defect held. A relaxation stops, often at its first step in the second functional, once it is predicted to gain under 4 meV more in the first or 8 meV in the second, and that gain is counted. One that runs out of steps may have up to 50 meV left. The size correction (after Kumagai and Oba) uses a static permittivity of 8.1 to 16.4 by axis.", "VASP then ran DD-RSH-CAM on three of the defect's structures and on the perfect cell, with the atoms held. Those are the states that were stable in r²SCAN or might become so, and the hybrid hasn't tested any other charge. The valence-band top is the perfect cell's highest level, moved by r²SCAN's step from its k-point to the true top, and the gap of 8.4 eV is DD-RSH-CAM's by our DFT code. DD-RSH-CAM's share of exact exchange falls from 100% at short range to 32% at long range, which is the inverse of the crystal's electronic permittivity, and is half way between at 0.3 Å. Where a band edge is made of d levels whose shell isn't full, DD-RSH-CAM's gap can be far too wide: by 1 to 3 eV in the monoxides from MnO to NiO (Liu et al., 2020, J. Phys.: Condens. Matter 32, 015502). In our tests it is 0.7 eV too wide in TiO₂, whose shell is empty, and in LiCoO₂, whose cobalt has no moment, it is 6.5 eV where HSE06 gives 4.2.", "An electron that might trap itself beside it wasn't sought. This Si has no valence electron left to give once the defect's charge is 0, so at +2 the further holes are on the host's atoms. Only the nearest neighbours are listed, so longer bonds may be left out.", "The remaining notes are on the crystal's structure and ground state.", "In a wide-gap oxide of Ti, V, Nb, Ta, Mo or W, the gap in r²SCAN is typically 0 to 15% below the measured edge of absorption, by our tests."], "caution": "Some of these results are doubtful; see the notes after them.", "structure": {"cell": {"a": 8.552, "c": 5.214}, "sites": [["Ba", "4c", 0.1731, 0.6731, 0], ["Ti", "2a", 0, 0, 0.4596], ["Si", "4c", 0.3719, 0.8719, 0.4831], ["O", "2a", 0, 0, 0.7833], ["O", "2b", 0.5, 0, 0.3673], ["O", "4c", 0.3736, 0.8736, 0.7884], ["O", "8d", 0.0772, 0.2073, 0.3518]], "relaxed_in": "r²SCAN", "starting_structure": "a measured one from the Crystallography Open Database"}, "values": {"host_band_gap_eV": 8.4, "stable_charges": null, "transition_levels": [{"charges": "+2/+1", "above_valence_band_eV": null, "below_conduction_band_eV": null}, {"charges": "+1/0", "above_valence_band_eV": null, "below_conduction_band_eV": null}]}, "ground_state": {"method": "r²SCAN", "program": "our DFT code", "energy_above_hull_meV_per_atom": 0, "magnetic_order": "none"}, "notes_on_the_results": {"notes": ["The study in r²SCAN has these doubts. At a charge of +1, but for the move of the valence-band top to HSE06's, holes are bound hardly more deeply than in the perfect crystal, if at all, and may lie on the host. So that charge isn't counted. Whether a charge more positive than 0 is stable isn't known, since that turns on an energy that this method can't give. The hybrid ran only on its structures, so a level beside a charge of +1 isn't settled here either.", "As the Fermi level rises through the gap, the defect's charge seems to go from +2 to +1, then 0. (+2/+1) isn't settled, and came out 1.52 eV above the valence-band top and 6.88 eV below the conduction-band bottom. (+1/0) isn't settled, and came out 3.21 eV above the valence-band top and 5.19 eV below the conduction-band bottom. No negative state was found to be stable in the gap.", "Counting from the valence-band top, the study from r²SCAN's energies, in HSE06's gap of 5.8 eV, has (+2/+1) at 0.29 eV; (+1/0) at 1.37 eV. That puts (+2/+1) 5.56 eV and (+1/0) 4.48 eV below HSE06's conduction-band bottom. Not all of that study's levels are settled.", "At a charge of 0, it has 5 O at 1.61 to 1.81 Å, where Ti had 5 O at 1.69 to 1.97 Å. At a charge of +1, with one unpaired electron and 89% of the atoms' spin on one O, it has 5 O at 1.69 to 1.75 Å, where Ti had 5 O at 1.69 to 1.97 Å. At a charge of +2, it has 5 O at 1.63 to 2.00 Å, where Ti had 5 O at 1.69 to 1.97 Å, and lies 0.3 Å off the site, and one O atom has moved 1.0 Å off its site, and two O have formed a bond of 1.54 Å.", "At a charge of +2, DD-RSH-CAM leaves a force of 1.4 eV/Å, net of any in the perfect cell, on an atom, so that state might gain up to some tenths of an eV by relaxing."], "on_the_method": {"known_error": "This sort of defect wasn't checked systematically, but donors' levels deeper than 0.1 eV were 0.4 eV from measured ones on average, and anion vacancies' 0.2 eV."}}, "run_times": {"this_property": ["Our DFT code, r²SCAN DFPT permittivity and Born charges with their ground state (26 atoms, 24 k-points, further k-points of its own for the field's response): 20 s on 16 vCPUs (AMD EPYC).", "Our DFT code, RPA@r²SCAN dielectric matrix at one q-point with its ground state (26 atoms, 2 k-points, 1,591 empty bands, 150 eV screening cutoff): 42 s on 16 vCPUs (AMD EPYC).", "Our DFT code, DD-RSH-CAM single point (26 atoms, 16 k-points): 67 s on 16 vCPUs (AMD EPYC).", "Our DFT code, DD-RSH-CAM's screened stand-in single point with band energies (26 atoms, 16 k-points, bands at 5 k-points): 2.4 min on 16 vCPUs (AMD EPYC).", "Our DFT code, r²SCAN single point (26 atoms, 24 k-points): 9 s on 4 vCPUs (Intel Xeon 6975P-C).", "Our DFT code, HSE06 single point with band energies (26 atoms, 16 k-points, bands at 5 k-points): 2.0 min on 16 vCPUs (AMD EPYC).", "Our DFT code, r²SCAN single point with band energies (26 atoms, 54 k-points, bands at 4 k-points): 25 s on 4 vCPUs (Intel Xeon 6975P-C).", "Our DFT code, r²SCAN DFPT Γ-point phonons, permittivity and Born charges with their ground state (26 atoms, 24 k-points, further k-points of its own for the field's response): 98 s on 16 vCPUs (AMD EPYC).", "pydefect, finite-size charge corrections, 17 runs: 1 to 3 s each on 4 vCPUs (AMD EPYC), summing to 35 s.", "Its runs, timed or not, include those on the perfect crystal, and the semilocal search for the defect's structures."]}}